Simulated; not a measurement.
{"step": "Si–H + H′₂ → Si–H′ + HH′", "site": "a dangling bond on Si, backed by three O", "place": "3.6 Å into the amorphous SiO₂ from interface 2, Si(001) under SiO₂", "stack": "SiO₂ on Si(001) (model 3)", "series": ["a molecule that takes the H off one passivated site (at H113, a dangling bond on Si, backed by three O) in a stack of SiO₂ on Si(001) (model 3), by the molecule", "the step X–H + H′₂ → X–H′ + HH′ (X is the site's own atom), at the dangling bonds in a stack of SiO₂ on Si(001) (model 3)", "X–H + H′₂ → X–H′ + HH′ (X is the site's own atom), at the dangling bond that H113 leaves in a stack of SiO₂ on Si(001) (model 3), and in stacks of the same bonding, by the channel's share of Ge"], "model": "The clean cell has 208 atoms and is 10.9 × 10.9 Å in the plane. It repeats 18 Å of Si and 12 Å of amorphous SiO₂, with no vacuum. In the plane the Si has r²SCAN's lattice constant (a = 5.444 Å). The film is one small, fully bonded network of about 2.2 g/cm³, which stands in for the glass. The channel's atoms with one, two and three bonds to O number 2, 5 and 2 at interface 1, and 2, 5 and 0 at interface 2. The cell is one of 48 networks that were annealed by switching bonds under a model of springs, with six H atoms on chosen sorts of site. The learned potential PET-MAD relaxed the lowest, and r²SCAN chose among eight for a low energy, a clean gap, a small field in the channel and a usual density. The cell was aged until 47 anneals and pushes with PET-MAD proposed nothing that r²SCAN put 0.01 eV lower. r²SCAN then relaxed its atoms and its period. A real interface has many local structures, and this is only one. The disorder of so small a cell leaves a built-in field of about 0.5 V/nm in the film, in HSE06, which shifts its levels with depth.", "method": "Plane-wave PAW DFT in our DFT code, with waves that fade out about a cutoff of 510 eV and end at 561, the one k-point (¼, ¼, ¼) and 0.01 eV of Gaussian smearing. A model of springs sketched routes for this step, with its possible partners and the sides from which they meet. A learned potential followed those, and proposed 4 routes. The meta-GGA r²SCAN took a single point at each one's top, and relaxed the ends of the lowest 1, with all atoms free in a fixed lattice. It ran a climbing-image nudged elastic band of five inner images on 1 of them. The screened hybrid HSE06 then relaxed that route's ends and band again. The values in the double range-separated hybrid HISS are single points on HSE06's structures. The values in r²SCAN+rVV10 and the GGA RPBE are single points on r²SCAN's structures. The periodic images of each stage's fitted dipole are removed by this study's own model of layered dielectrics. Every functional's start, top and end were solved with a search for lower electronic states. This is one step at one site of one model, and another mechanism can be lower. The energies have no vibrations, tunnelling or temperature.", "known_errors": "Against 10 measured activation energies of H₂'s reaction with dangling bonds and of the H's loss, with zero-point terms, HSE06 was 0.35 eV off on average (16% of their size). That missed our marks, but beat predicting no change between like cases. The others' mean misses were: HISS 0.36 eV (17%), r²SCAN 0.39 eV (18%). At the Si and Ge of a channel, its barriers counted from H₂ in the gas were on average 0.33 eV too low (21%), and its energies to free an H atom 0.48 eV too high (18%). Some of the measured barriers count from H₂ dissolved in the oxide, which could move that first error by 0.1 eV (6%) either way. Those are all in Si, SiGe, SiC or SiO₂, and no other material's, passivant's or step's energy was checked. In 162 cases drawn at random, a wider search from another seed found a top over 0.1 eV lower in r²SCAN for 11, by up to 1.05 eV (65% of its barrier). In 124 cases, VASP's r²SCAN barrier on the same structures differed by 0.01 eV on average (0.9%).", "conventions": "The reaction energy is the end's less the start's. Each is this route's own local minimum, with the reactants or the products side by side, and their lowest form can lie well under it. Atoms keep their numbers in the clean stack, but for added ones and the site's own H, which follow those, and z runs across the layers. Each near atom is given in one periodic image, so a bond may cross the cell's edge. An IAO charge is an atom's charge in our DFT code's intrinsic atomic orbitals.", "bonds_in_HSE06": {"broken": ["Si112–H209", "H210–H211"], "formed": ["Si112–H210", "H209–H211"]}, "barrier_eV": {"HSE06": 2.34, "HISS": 2.52, "r²SCAN": 2.34, "r²SCAN+rVV10": 2.35, "RPBE": 2.19}, "reverse_barrier_eV": {"HSE06": 2.7, "HISS": 2.85, "r²SCAN": 2.63, "r²SCAN+rVV10": 2.62, "RPBE": 2.7}, "reaction_energy_eV": {"HSE06": -0.36, "HISS": -0.33, "r²SCAN": -0.29, "r²SCAN+rVV10": -0.27, "RPBE": -0.51}, "eV over the neutral passivated site alone and H₂ in the gas": {"start": {"HSE06": 0.37, "HISS": 0.33, "r²SCAN": 0.28, "r²SCAN+rVV10": 0.18, "RPBE": 0.63}, "top": {"HSE06": 2.72, "HISS": 2.85, "r²SCAN": 2.62, "r²SCAN+rVV10": 2.53, "RPBE": 2.82}, "end": {"HSE06": 0.02, "HISS": 0.0, "r²SCAN": -0.01, "r²SCAN+rVV10": -0.09, "RPBE": 0.12}}, "agreement_of_the_functionals": {"spread_of_the_barrier": "0.33 eV, or 14% of HSE06's barrier", "all_give_the_reaction_energy_one_sign": true}, "paths": {"HSE06": {"distance_along_it_angstrom": [0.0, 1.47, 2.93, 4.4, 6.04, 6.94, 7.8], "uncorrected_energy_eV": [0.0, 0.13, 2.34, 0.34, -0.28, -0.34, -0.36], "lengths_angstrom": {"Si112–H209": [1.47, 1.47, 1.71, 2.75, 3.53, 3.73, 3.67], "Si112–H210": [2.76, 2.5, 1.66, 1.47, 1.46, 1.46, 1.46], "H209–H211": [2.41, 2.03, 1.01, 0.74, 0.74, 0.74, 0.74], "H210–H211": [0.74, 0.74, 1.12, 1.84, 2.09, 2.4, 2.73]}}, "r²SCAN": {"distance_along_it_angstrom": [0.0, 1.35, 2.89, 4.11, 5.56, 7.26, 7.68], "uncorrected_energy_eV": [0.0, 0.12, 2.34, 0.65, -0.1, -0.29, -0.29], "lengths_angstrom": {"Si112–H209": [1.47, 1.46, 1.71, 2.62, 3.37, 3.71, 3.77], "Si112–H210": [2.78, 2.52, 1.66, 1.47, 1.46, 1.46, 1.46], "H209–H211": [2.47, 2.1, 1.01, 0.74, 0.74, 0.74, 0.74], "H210–H211": [0.74, 0.74, 1.13, 1.78, 2.01, 2.62, 2.81]}}}, "hydrogen's_vibrations_in_r²SCAN": {"moving_atoms_with_all_others_held": ["H209", "H210", "H211"], "harmonic_modes_per_cm": {"start": [273, 337, 373, 462, 598, 833, 862, 2264, 4462], "top": ["1331i", 327, 749, 807, 1243, 1348, 1681, 1977, 2097], "end": [111, 158, 177, 243, 297, 819, 855, 2279, 4405]}, "zero_point_energy_to_add_eV": {"barrier": {"H": -0.015, "D": -0.01}, "reverse_barrier": {"H": 0.055, "D": 0.039}, "reaction_energy": {"H": -0.069, "D": -0.049}}}, "rates": {"about": "Estimates as (kT/h) exp(−barrier/kT), with any zero-point term above, and with no entropy or tunnelling. They are for atoms that already lie as at that end, so the supply of a reactant isn't in them. A barrier under 0.15 eV has none, nor has a path with no top between its ends, or an end that is held or that lies over a dip. The isotope ratio is from the harmonic partition functions of the modes above. An error of 0.1 eV is a factor of 18 at 125 °C, and of 6 at 400 °C.", "forward at 125 °C": {"log10_per_second": {"HSE06": -16.5, "HISS": -18.8, "r²SCAN": -16.5, "r²SCAN+rVV10": -16.6, "RPBE": -14.6}, "spread_in_decades": 4.2, "rate_over_that_with_D_for_every_moving_H": 2.0}, "forward at 400 °C": {"log10_per_second": {"HSE06": -4.3, "HISS": -5.6, "r²SCAN": -4.3, "r²SCAN+rVV10": -4.3, "RPBE": -3.1}, "spread_in_decades": 2.5, "rate_over_that_with_D_for_every_moving_H": 2.0}, "reverse at 125 °C": {"log10_per_second": {"HSE06": -22.0, "HISS": -23.9, "r²SCAN": -21.1, "r²SCAN+rVV10": -20.9, "RPBE": -22.0}, "spread_in_decades": 3.0, "rate_over_that_with_D_for_every_moving_H": 1.7}, "reverse at 400 °C": {"log10_per_second": {"HSE06": -7.5, "HISS": -8.6, "r²SCAN": -7.0, "r²SCAN+rVV10": -6.9, "RPBE": -7.5}, "spread_in_decades": 1.7, "rate_over_that_with_D_for_every_moving_H": 1.9}}, "electrons_in_HSE06": {"gap of Si, eV": 1.13, "start": {"iao_charges": {"H209": -0.18, "H210": 0.0, "H211": 0.01, "Si112": 1.58}}, "top": {"iao_charges": {"H209": -0.11, "H210": -0.2, "H211": 0.14, "Si112": 1.59}, "localised orbitals over the valence edge of Si": [{"eV": -2.04, "spin": "both", "filling": 1.0, "largest_shares": {"H210": 0.22, "H209": 0.15, "O195": 0.05, "O151": 0.04}}]}, "end": {"iao_charges": {"H209": 0.0, "H210": -0.18, "H211": -0.01, "Si112": 1.59}}}, "ends_in_HSE06": {"start": [{"atom": "H209", "bonds_angstrom": {"Si112": 1.466}}, {"atom": "H210", "bonds_angstrom": {"H211": 0.74}}, {"atom": "H211", "bonds_angstrom": {"H210": 0.74}}, {"atom": "Si112", "bonds_angstrom": {"H209": 1.466, "O195": 1.614, "O199": 1.625, "O151": 1.64}, "bond_angles_degrees": [105.6, 109.2, 109.2, 109.4, 110.0, 113.3]}], "end": [{"atom": "H209", "bonds_angstrom": {"H211": 0.744}}, {"atom": "H210", "bonds_angstrom": {"Si112": 1.464}}, {"atom": "H211", "bonds_angstrom": {"H209": 0.744}}, {"atom": "Si112", "bonds_angstrom": {"H210": 1.464, "O195": 1.614, "O199": 1.621, "O151": 1.638}, "bond_angles_degrees": [106.0, 108.3, 109.5, 109.9, 110.6, 112.6]}]}, "near_atoms_in_HSE06_angstrom": {"start": {"H211": [0.08, 0.59, 1.86], "H209": [-0.25, -0.24, -0.38], "H210": [0.26, 0.02, 2.29], "Si112": [-0.88, -1.42, 0.24], "O199": [-1.97, -0.93, 1.34], "O151": [0.27, -2.41, 0.85], "O195": [-1.63, -2.28, -0.91], "O178": [0.24, 2.74, 1.11], "O143": [2.48, -1.96, -0.42], "O202": [2.47, 1.54, 1.62], "Si130": [1.58, -3.14, 0.25], "Si129": [-2.86, -0.07, 2.38], "Si133": [1.67, 2.92, 1.84], "O161": [2.28, -0.65, 3.2], "Si120": [3.27, 0.31, 2.34], "O154": [-2.01, 0.41, 3.68], "Si121": [-2.31, -2.77, -2.26], "H115": [-1.0, 3.36, -2.37], "O145": [-2.16, -1.64, -3.41], "H111": [-0.58, 2.43, 3.55], "O114": [-1.43, 2.92, -3.1], "O205": [0.44, -2.45, 4.01], "O158": [2.26, 2.58, -3.43], "Si1": [-1.13, 1.5, 4.53], "O187": [1.45, 3.25, 3.41], "Si4": [1.57, -1.34, 4.5], "O206": [1.97, -1.62, -4.66], "O172": [1.72, 0.85, -5.44], "Si127": [1.76, 2.4, -4.97], "Si10": [0.43, 0.27, 5.81], "O192": [-2.25, -0.03, -5.46], "O157": [0.3, 3.0, -5.17], "Si135": [2.71, -0.42, -5.47]}, "top, those over 0.1 Å from the start": {"H211": [0.0, 0.0, 0.0], "H209": [-0.39, -0.23, -0.91], "H210": [0.14, -0.2, 1.1], "Si112": [-0.79, -1.34, 0.33], "O199": [-2.07, -0.86, 1.22], "O195": [-1.51, -2.18, -0.88], "O161": [2.19, -0.62, 3.16], "O154": [-1.91, 0.4, 3.6], "Si121": [-2.24, -2.72, -2.2]}, "end, those over 0.1 Å from the start": {"H211": [0.43, 0.05, -2.89], "H209": [-0.11, 0.55, -2.78], "H210": [-0.07, -0.19, -0.22], "Si112": [-0.79, -1.37, 0.28], "O199": [-1.86, -0.88, 1.39], "O195": [-1.54, -2.13, -0.93], "O161": [2.17, -0.63, 3.15]}}, "run_times": ["r²SCAN relaxation in our DFT code (208 atoms): 37 s on 16 vCPUs (AMD EPYC).", "r²SCAN single point with a search for lower states in our DFT code, 4 runs (208 to 210 atoms): 67 to 194 s each on 16 vCPUs (AMD EPYC, Intel Xeon).", "sketches of the reaction's routes from a model of springs: 5 s on 2 vCPUs (AMD EPYC).", "searches for saddles and their ends with a learned potential, and not DFT (210 atoms): 181 s on one shared H100.", "r²SCAN single point in our DFT code, 4 runs (210 atoms): 31 to 62 s each on 16 vCPUs (AMD EPYC 9755, Intel Xeon).", "r²SCAN relaxation of a reaction's end in our DFT code, 2 runs (210 atoms): 46 to 193 s each on 16 vCPUs (AMD EPYC, AMD EPYC 9755).", "r²SCAN elastic band in our DFT code (210 atoms): 1,653 s on 16 vCPUs (Intel Xeon).", "HSE06 relaxation in our DFT code (208 atoms): 17 s on one H200.", "HSE06 single point with a search for lower states in our DFT code (208 atoms): 27 s on one H200.", "HSE06 relaxation of a reaction's end in our DFT code, 2 runs (210 atoms): 361 to 464 s each on 16 vCPUs (Intel Xeon).", "HSE06 elastic band in our DFT code (210 atoms): 3,258 s on 16 vCPUs (AMD EPYC).", "HSE06 single point with a search for lower states in our DFT code, 3 runs (210 atoms): 933 to 1,237 s each on 16 vCPUs (AMD EPYC, Intel Xeon).", "HISS single point with a search for lower states in our DFT code, 3 runs (210 atoms): 625 to 1,028 s each on 16 vCPUs (AMD EPYC, Intel Xeon).", "HISS single point with a search for lower states in our DFT code (208 atoms): 50 s on one H200.", "RPBE single point with a search for lower states in our DFT code, 4 runs (208 to 210 atoms): 53 to 216 s each on 16 vCPUs (AMD EPYC, AMD EPYC 9755, Intel Xeon).", "r²SCAN+rVV10 single point with a search for lower states in our DFT code, 4 runs (208 to 210 atoms): 80 to 155 s each on 16 vCPUs (AMD EPYC, Intel Xeon, Intel Xeon 6975P-C).", "r²SCAN displacements of hydrogen in our DFT code, 3 runs (210 atoms): 567 to 1,049 s each on 16 vCPUs (AMD EPYC 9755, Intel Xeon)."]}